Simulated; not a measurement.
{"formula": "GdCd4O(BO3)3", "space_group": "Cm", "property": "the band gap in LAK, TASK, mTASK or HLE17, semilocal stand-ins for a hybrid", "method": {"name": "a meta-GGA made for gaps, starting from the crystal as relaxed in r²SCAN", "program": "VASP 6.6.1", "settings": {"functional": "HLE17"}, "run_in": "HLE17", "in_general": "Each meta-GGA is self-consistent on the ground state's structure and magnetic order, without spin–orbit coupling. Against measured gaps, our mean signed errors for s–p semiconductors and for insulators over 4.5 eV were: TASK +0.1 and −0.5 eV, mTASK +0.4 and +0.5, LAK −0.2 and −2.4, HLE17 −0.3 and −1.7, and r²SCAN −0.6 and −2.5. All were low for oxides with empty d shells, and TASK averaged −0.7 in oxides and fluorides. VASP gives the levels, and our own scripts find the band edges. Any check in GPAW calls Libxc through a wrapper of our own for LAK and HLE17, and makes some of its PAW files afresh.", "caveats": ["In an insulator, potentials of this kind put the f levels of Gd too near the Fermi level. So a real gap that involves them usually comes out too small, and is often missing where the shell holds electrons.", "HLE17's authors scaled its exchange and correlation empirically, partly to match semiconductors' measured band gaps, and this crystal may have been among those used."]}, "notes": ["In an insulator, potentials of this kind put the f levels of Gd too near the Fermi level. So a real gap that involves them usually comes out too small, and is often missing where the shell holds electrons."], "structure": {"cell": {"a": 7.934, "b": 15.711, "c": 3.528, "beta": 100.12}, "sites": [["Gd", "2a", 0.0018, 0, -0.0058], ["Cd", "4b", 0.1435, 0.3874, 0.336], ["Cd", "4b", 0.2677, 0.1842, 0.6394], ["B", "2a", 0.3752, 0, 0.7082], ["B", "4b", 0.4579, 0.3036, 0.091], ["O", "2a", 0.2011, 0, 0.5849], ["O", "2a", 0.8224, 0, 0.4209], ["O", "4b", 0.0968, 0.1435, 0.0736], ["O", "4b", 0.298, 0.3255, 0.8963], ["O", "4b", 0.4614, 0.0764, 0.7691], ["O", "4b", 0.4797, 0.232, 0.3158]], "relaxed_in": "r²SCAN", "starting_structure": "a measured one from the Crystallography Open Database"}, "values": {"band_gap_in_HLE17_in_eV": 2.13, "excess_of_the_least_direct_gap_over_the_band_gap_in_HLE17_in_eV": 0}, "notes_on_the_results": {"notes": ["Band gap in HLE17, by VASP, on the structure and in the magnetic order that r²SCAN gave: 2.13 eV, direct. That is in the zone of the magnetic cell, which is twice as large as the crystal's primitive cell and folds its bands.", "Band gap in r²SCAN itself, by our DFT code in the ground state: 2.63 eV, indirect.", "Moments within atomic spheres in HLE17: Gd 6.84 μB (r²SCAN has 6.84)."]}, "run_times": {"this_calculation": ["VASP, HLE17 ground state and band-edge search, including its r²SCAN start (36 atoms, 24 k-points, spin-polarised): 92 min on 16 vCPUs (AMD EPYC)."]}}